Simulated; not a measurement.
{"series": "Competing phases: rutile TiO₂ with 4 M for Ti and 1 Ti vacancy in 12 formula units, in the lowest arrangement found, stress-free", "what_changes": "M", "about": "These values are gathered from the members' own records, and the series may have further members that aren't given here. A pair of members is compared in the methods that have both. The methods disagree on it if two put it in opposite orders, each by more than any stated margin, and it's otherwise too close to tell if one is within that margin. Signs are counted likewise. A percentage is null where the mean size is within the margin. Agreement between methods doesn't show that they're right.", "quantities": [{"quantity": "the anatase phase's energy over the rutile one's, in meV per formula unit", "methods_and_checks": ["DFT in VASP at 0 K, in small ordered cells, from structures that the learned potential PET-MAD proposed. Each functional has its own relaxations, but for HSE06, which is on the r²SCAN+rVV10 structures. Of the checks against measurements that bear on such cells, r²SCAN+rVV10 passed none and missed 1, as the members' records say. A doped cell is one arrangement in one shape of cell, either of which can decide the sign of a change. Every method here puts undoped anatase, brookite and α-PbO₂-type TiO₂ below rutile, though all three are measured to lie above it."], "members": [{"member": "P", "note": "As the cell repeats, its added P atoms form endless sheets of sites under 4.7 Å apart. The rutile cell is partly rebuilt, since its framework has 7 bonds that the ideal phase lacks. The anatase cell is partly rebuilt, since its framework has 1 bond that the ideal phase lacks.", "r²SCAN+rVV10": 92.8, "PBEsol": 77.8, "LDA": 89.6, "HSE06": 88.6}, {"member": "Sb", "note": "As the cell repeats, its added Sb atoms form endless sheets of sites under 4.7 Å apart. ", "r²SCAN+rVV10": 70.2, "PBEsol": 4.8, "LDA": 44.9, "HSE06": -13.0}, {"member": "Ta", "note": "As the cell repeats, its added Ta atoms form endless sheets of sites under 4.7 Å apart. ", "r²SCAN+rVV10": 0.6, "PBEsol": -49.1, "LDA": -21.4, "HSE06": -79.1}, {"member": "V", "note": "As the cell repeats, its added V atoms form endless sheets of sites under 4.7 Å apart. The rutile cell ends in another form in r²SCAN+rVV10 than in PBEsol and the LDA, so their values are for different structures, in which some distances differ by about 1.4 Å or more, even at one volume.", "r²SCAN+rVV10": -0.5, "PBEsol": -49.1, "LDA": -24.8, "HSE06": -69.8}], "agreement": {"margin": 1.5, "all methods": {"on_each_member's_sign": {"agree": 1, "disagree": 1, "too_close_to_tell": 2}, "on_each_pair's_order": {"agree": 5, "disagree": 1}}, "PBEsol against r²SCAN+rVV10": {"on_each_member's_sign": {"agree": 2, "disagree": 0, "too_close_to_tell": 2}, "on_each_pair's_order": {"agree": 5, "disagree": 0, "too_close_to_tell": 1}, "mean_difference": -44.7, "mean_absolute_difference_as_percent_of_the_mean_size": 108.9, "mean_absolute_difference_in_changes_between_members_as_percent_of_their_mean_size": 43.6}, "LDA against r²SCAN+rVV10": {"on_each_member's_sign": {"agree": 2, "disagree": 0, "too_close_to_tell": 2}, "on_each_pair's_order": {"agree": 5, "disagree": 0, "too_close_to_tell": 1}, "mean_difference": -18.7, "mean_absolute_difference_as_percent_of_the_mean_size": 45.6, "mean_absolute_difference_in_changes_between_members_as_percent_of_their_mean_size": 19.6}, "HSE06 against r²SCAN+rVV10": {"on_each_member's_sign": {"agree": 1, "disagree": 1, "too_close_to_tell": 2}, "on_each_pair's_order": {"agree": 5, "disagree": 0, "too_close_to_tell": 1}, "mean_difference": -59.1, "mean_absolute_difference_as_percent_of_the_mean_size": 144.1, "mean_absolute_difference_in_changes_between_members_as_percent_of_their_mean_size": 70.8}}}, {"quantity": "the α-PbO₂-type phase's energy over the rutile one's, in meV per formula unit", "methods_and_checks": ["DFT in VASP at 0 K, in small ordered cells, from structures that the learned potential PET-MAD proposed. Each functional has its own relaxations, but for HSE06, which is on the r²SCAN+rVV10 structures. Of the checks against measurements that bear on such cells, r²SCAN+rVV10 passed none and missed 1, as the members' records say. A doped cell is one arrangement in one shape of cell, either of which can decide the sign of a change. Every method here puts undoped anatase, brookite and α-PbO₂-type TiO₂ below rutile, though all three are measured to lie above it."], "members": [{"member": "P", "note": "As the cell repeats, its added P atoms form endless sheets of sites under 4.7 Å apart. The rutile cell is partly rebuilt, since its framework has 7 bonds that the ideal phase lacks. The α-PbO₂-type cell ends in another form in PBEsol than in r²SCAN+rVV10 and the LDA, so their values are for different structures, in which some distances differ by about 0.7 Å or more, even at one volume. From some starts the learned potential relaxed the α-PbO₂-type cell into another structure, which it put about 100 meV per formula unit lower, so that cell is probably only metastable. The α-PbO₂-type cell is partly rebuilt, since in PBEsol its framework has 2 bonds that the ideal phase lacks. HSE06's energy for the α-PbO₂-type cell isn't for the form that r²SCAN+rVV10 kept, but for another of that functional's relaxed forms, which HSE06 puts 13 meV per formula unit lower. ", "r²SCAN+rVV10": 177.7, "PBEsol": 166.5, "LDA": 178.4, "HSE06": 173.8}, {"member": "Sb", "note": "As the cell repeats, its added Sb atoms form endless sheets of sites under 4.7 Å apart. ", "r²SCAN+rVV10": -28.1, "PBEsol": -25.6, "LDA": -30.9, "HSE06": -11.2}, {"member": "Ta", "note": "As the cell repeats, its added Ta atoms form endless sheets of sites under 4.7 Å apart. ", "r²SCAN+rVV10": -27.6, "PBEsol": -23.3, "LDA": -31.8, "HSE06": -12.1}, {"member": "V", "note": "As the cell repeats, its added V atoms form endless sheets of sites under 4.7 Å apart. The rutile cell ends in another form in r²SCAN+rVV10 than in PBEsol and the LDA, so their values are for different structures, in which some distances differ by about 1.4 Å or more, even at one volume.", "r²SCAN+rVV10": -15.2, "PBEsol": -10.2, "LDA": -20.6, "HSE06": 12.0}], "agreement": {"margin": 1.5, "all methods": {"on_each_member's_sign": {"agree": 3, "disagree": 1}, "on_each_pair's_order": {"agree": 5, "disagree": 0, "too_close_to_tell": 1}}, "PBEsol against r²SCAN+rVV10": {"on_each_member's_sign": {"agree": 4, "disagree": 0}, "on_each_pair's_order": {"agree": 5, "disagree": 0, "too_close_to_tell": 1}, "mean_difference": 0.15, "mean_absolute_difference_as_percent_of_the_mean_size": 9.3, "mean_absolute_difference_in_changes_between_members_as_percent_of_their_mean_size": 8.0}, "LDA against r²SCAN+rVV10": {"on_each_member's_sign": {"agree": 4, "disagree": 0}, "on_each_pair's_order": {"agree": 5, "disagree": 0, "too_close_to_tell": 1}, "mean_difference": -2.92, "mean_absolute_difference_as_percent_of_the_mean_size": 5.3, "mean_absolute_difference_in_changes_between_members_as_percent_of_their_mean_size": 3.1}, "HSE06 against r²SCAN+rVV10": {"on_each_member's_sign": {"agree": 3, "disagree": 1}, "on_each_pair's_order": {"agree": 5, "disagree": 0, "too_close_to_tell": 1}, "mean_difference": 13.9, "mean_absolute_difference_as_percent_of_the_mean_size": 25.5, "mean_absolute_difference_in_changes_between_members_as_percent_of_their_mean_size": 15.0}}}]}